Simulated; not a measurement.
{"formula": "K2NiVS4", "space_group": "Fddd", "property": "magnetic ordering temperature, exchange couplings and magnons", "method": {"name": "r²SCAN+rVV10 fit to collinear orders' energies, with a classical Monte Carlo", "program": "The DFT code and UppASD 6.0.2", "known_error": "On insulators in our tests, it came within a quarter of the measured ordering temperature for 8 of 17, and was mostly too high."}, "notes": ["The couplings are from the energies of collinear orders, with the relaxed crystal held. 11 runs were made, in cells of up to 32 atoms. The k-meshes have 36 to 81 points.", "The magnons are from linear spin-wave theory without anisotropy.", "The Curie–Weiss temperature is much rougher than an ordering temperature, and can have the wrong sign where couplings compete.", "A coupling's neighbours are the number of such pairs that an atom of its first site has, on average.", "With the same couplings, quantum spins S would have mean-field and Curie–Weiss temperatures (S + 1)/S times as large as these classical ones.", "For Cr, Mn, Fe and Ni, r²SCAN's couplings are about 1.2 to 2.2 times too strong (judging by Alaei et al., arXiv:2504.15764). Classical spins order too low, which partly hides that in the temperature.", "The remaining notes are on the crystal's structure and ground state.", "r²SCAN's large moments can open a gap in a chalcogenide or pnictide of Fe, Co or Ni that is really a metal, as FeSe is, though a real gap may also be over twice as wide.", "r²SCAN+rVV10 can choose the wrong magnetic order, or give one to a crystal that really has none."], "caution": "Some of these results are doubtful; see the notes after them.", "values": {"neel_temperature_K": 46, "mean_field_temperature_K": 61, "curie_weiss_temperature_K": -61, "model_keeps_the_order": true, "magnon_bandwidth_meV": 40, "fastest_magnon_speed_km_per_s": 27, "slowest_magnon_speed_km_per_s": 16, "mean_spins_with_what_they_induce_μB": {"Ni": 1.0}, "chief_couplings": [{"pair": "Ni–Ni", "distance_Å": 5.32, "neighbours": 2, "spins": "parallel", "J_meV": -1.0}, {"pair": "Ni–Ni", "distance_Å": 6.56, "neighbours": 4, "spins": "opposed", "J_meV": -0.73}, {"pair": "Ni–Ni", "distance_Å": 6.94, "neighbours": 4, "spins": "parallel", "J_meV": 0.49}, {"pair": "Ni–Ni", "distance_Å": 7.56, "neighbours": 4, "spins": "opposed", "J_meV": -3.23}]}, "structure": {"origin_choice": 2, "cell": {"a": 5.319, "b": 12.81, "c": 22.253}, "sites": [["K", "16g", 0.125, 0.125, 0.3024], ["Ni", "8a", 0.125, 0.125, 0.125], ["V", "8b", 0.125, 0.125, 0.625], ["S", "32h", 0.1181, 0.2754, 0.8213]], "relaxed_in": "r²SCAN+rVV10", "starting_structure": "a calculated one from the Alexandria database"}, "ground_state": {"method": "r²SCAN+rVV10", "program": "dft", "energy_above_hull_meV_per_atom": 0, "magnetic_order": "antiferromagnetic"}, "notes_on_the_results": {"notes": ["They are fitted to E = −Σ J e·e over pairs of unit vectors, so a positive J favours parallel spins. There are 4 couplings, out to 7.6 Å, which take in those of longer bonds. The fit misses the energies by 0.17 meV per spin, where those energies span 16 meV per spin. So large a misfit could hide weak couplings that matter, so the results are rough.", "All of one atom's couplings add up to: Ni +15.8 meV. In such a sum each counts as positive where it favours this order. In the model, parallel spins lie 16 meV per spin above this order, with the structure held.", "In the model this order is stable against every small turn, so no spiral, canting or other order lies lower."]}, "run_times": {"this_property": ["r²SCAN+rVV10 single point, 11 runs (spin-polarised): from 18 s (16 atoms, 81 k-points) to 2.4 min (32 atoms, 36 k-points) on 16 vCPUs, summing to 9.9 min.", "UppASD, classical Heisenberg Monte Carlo temperature scan with the model's ground state and spin waves (2 spins and 14 couplings per cell, supercells of some thousands of spins): 24 s on 16 vCPUs (AMD EPYC).", "Together these used 2.7 vCPU-hours."]}}